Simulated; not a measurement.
{"formula": "W2MoTe6", "space_group": "P3m1", "property": "infrared spectrum", "method": {"name": "r²SCAN+rVV10, from the harmonic vibrations at Γ and the Born charges, with the response to a field in r²SCAN", "program": "dft", "known_error": "In our tests of r²SCAN on 200 measured infrared and Raman lines of 41 crystals, half of the frequencies were within 1.6% and nine in ten within 7%, soft ones worst, but no intensity was compared with a measurement."}, "notes": ["By symmetry, the optical modes are 8A1 + 8E, seen in both Raman and infrared spectra.", "Only a few kinds of bond are examined in naming a mode's motion, so it may also stretch others.", "The lines are at their harmonic, transverse frequencies. Stability away from Γ wasn't calculated. Intensities are areas, averaged over directions and for a mole of the formula as it's written. A relative one has the largest as 100. Brackets give the direction of the field that is absorbed. Only the main shares of the kinetic energy are given.", "The values leave out spin–orbit coupling.", "The remaining notes are on the crystal's structure and ground state.", "Without spin–orbit coupling, a narrow gap in r²SCAN+rVV10 of a compound of Sb, Te, Hg or Tl can be too wide as well as too narrow.", "With spin–orbit coupling a gap in r²SCAN+rVV10 is usually too narrow, so it needn't be nearer the real one than the gap without."], "caution": "Some of these results are doubtful; see the notes after them.", "values": {"infrared_active_lines": 16, "strongest_line_cm-1": 238, "its_intensity_km_per_mol": 272, "total_intensity_km_per_mol": 536, "highest_polar_longitudinal_frequency_cm-1": 293, "lines": [{"frequency_cm-1": 7, "symmetry": "E (⊥ c)", "relative_intensity": 0, "raman_active": true, "kinetic_energy": "Te 66%, W 20%"}, {"frequency_cm-1": 19, "symmetry": "E (⊥ c)", "relative_intensity": 0, "raman_active": true, "kinetic_energy": "Te 61%, W 34%"}, {"frequency_cm-1": 26, "symmetry": "A1 (∥ c)", "relative_intensity": 0, "raman_active": true, "kinetic_energy": "Te 62%, W 29%"}, {"frequency_cm-1": 29, "symmetry": "A1 (∥ c)", "relative_intensity": 0, "raman_active": true, "kinetic_energy": "Te 63%, W 26%"}, {"frequency_cm-1": 119, "symmetry": "E (⊥ c)", "relative_intensity": 0, "raman_active": true, "kinetic_energy": "Te 100%"}, {"frequency_cm-1": 123, "symmetry": "E (⊥ c)", "relative_intensity": 0, "raman_active": true, "kinetic_energy": "Te 100%"}, {"frequency_cm-1": 124, "symmetry": "E (⊥ c)", "relative_intensity": 0, "raman_active": true, "kinetic_energy": "Te 100%"}, {"frequency_cm-1": 176, "symmetry": "A1 (∥ c)", "relative_intensity": 0, "raman_active": true, "kinetic_energy": "Te 100%", "motion": "stretches Mo–Te"}, {"frequency_cm-1": 181, "symmetry": "A1 (∥ c)", "relative_intensity": 0, "raman_active": true, "kinetic_energy": "Te 100%", "motion": "stretches W–Te"}, {"frequency_cm-1": 183, "symmetry": "A1 (∥ c)", "relative_intensity": 0, "raman_active": true, "kinetic_energy": "Te 100%", "motion": "stretches W–Te"}, {"frequency_cm-1": 199, "symmetry": "E (⊥ c)", "relative_intensity": 32, "raman_active": true, "kinetic_energy": "W 58%, Te 42%", "motion": "stretches W–Te"}, {"frequency_cm-1": 200, "symmetry": "E (⊥ c)", "relative_intensity": 53, "raman_active": true, "kinetic_energy": "W 58%, Te 42%", "motion": "stretches W–Te"}, {"frequency_cm-1": 238, "symmetry": "E (⊥ c)", "relative_intensity": 100, "raman_active": true, "kinetic_energy": "Mo 73%, Te 27%", "motion": "stretches Mo–Te"}, {"frequency_cm-1": 245, "symmetry": "A1 (∥ c)", "relative_intensity": 6, "raman_active": true, "kinetic_energy": "W 58%, Te 42%", "motion": "stretches W–Te"}, {"frequency_cm-1": 247, "symmetry": "A1 (∥ c)", "relative_intensity": 0, "raman_active": true, "kinetic_energy": "W 58%, Te 42%", "motion": "stretches W–Te"}, {"frequency_cm-1": 293, "symmetry": "A1 (∥ c)", "relative_intensity": 5, "raman_active": true, "kinetic_energy": "Mo 73%, Te 27%", "motion": "stretches Mo–Te"}]}, "structure": {"cell": {"a": 3.538, "c": 22.046}, "sites": [["W", "1a", 0, 0, 0], ["W", "1b", "1/3", "2/3", 0.3224], ["Mo", "1a", 0, 0, 0.6445], ["Te", "1a", 0, 0, 0.2408], ["Te", "1a", 0, 0, 0.404], ["Te", "1b", "1/3", "2/3", 0.0816], ["Te", "1b", "1/3", "2/3", 0.563], ["Te", "1b", "1/3", "2/3", 0.7259], ["Te", "1b", "1/3", "2/3", 0.9184]], "relaxed_in": "r²SCAN+rVV10", "starting_structure": "a calculated one from the Alexandria database"}, "ground_state": {"method": "r²SCAN+rVV10", "program": "dft", "energy_above_hull_meV_per_atom": 32, "magnetic_order": "none"}, "notes_on_the_results": {"notes": ["The Born charges, as means over directions and each element's atoms, are −2.00 for W, −2.43 for Mo and 1.07 for Te. A line's dipole needn't follow from the mean Born charges, since their principal values run from −2.53 to −0.96 for W, from −3.12 to −1.05 for Mo and from 0.47 to 1.56 for Te.", "The lowest vibration at Γ, at 7 cm⁻¹, is too near zero to tell whether the crystal would distort.", "In this method a strain lowers the structure's energy, so it is mechanically unstable, and these values are for it undistorted."]}, "run_times": {"this_property": ["r²SCAN+rVV10 finite-difference Γ-point phonons with their ground state (9 atoms, 144 k-points): 2.0 min on 16 vCPUs (Intel Xeon).", "r²SCAN DFPT permittivity and Born charges with their ground state (9 atoms, 144 k-points, further k-points of its own for the field's response): 48 s on 16 vCPUs (Intel Xeon).", "Together these used 45 vCPU-minutes."]}}